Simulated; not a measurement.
{"material": "amorphous Zr₅₀Hf₃₅Al₁₅ oxynitride with 16% N", "family": "amorphous high-κ oxides", "design": {"base": "Zr", "second": "Al", "second_percent": 15, "third": "Hf", "third_percent": 35, "fourth": null, "fourth_percent": 0, "nitrogen": 16}, "nominal_atomic_percent": {"Al": 5.39, "Hf": 12.58, "N": 10.25, "O": 53.81, "Zr": 17.97}, "method": "The learned potential PET-MAD-S 1.6 cooled 6 melts of about 101 atoms (starting temperature 4200 to 4500 K) at 92 to 99 K/ps, with its pressure corrected to DFT's, to 45% of their starting temperature, and then to 300 K in a few ps. r²SCAN+rVV10 then relaxed each glass's atoms and volume at 0 K. Springs kept the hot anions from pairing. So fast a quench leaves more disorder than a real glass has, and the composition may really crystallise or unmix. VASP then calculated the cells in r²SCAN+rVV10 at one k-point, without spin. A cell counts as relaxed if no force is over 0.15 eV/Å. A learned potential proposes how the ions follow a strain or a field, and directions in which it slides are pinned. That can leave one cell's modulus a fifth too high. The moduli are Voigt's averages, an upper bound. Neighbours are counted within 1.32 times the cation's usual distance to its three nearest anions, and their means are over the cations. The mean bond length averages each kind of bond's median. The formation energy is from the elements' crystals and molecules, whose runs had their own cutoff and k-meshes, with no correction. The electrons' responses are plain r²SCAN's. The spectrum is of independent electrons on a finer mesh, with the empty bands raised by HSE06's shift. Tauc's line is fitted where α is 30,000 to 200,000 per cm, and no gap is given where it ends well below the cells' lowest transitions. The index is at 633 nm, from ε∞ in a finite field, with that spectrum's dispersion.", "check_against_measurements": {"summary": "Against measurements on dense films and bulk glasses of oxides and oxynitrides, this method's mean error, and its root-mean-square error in a change, were: density 1% low and 5% (45 cases); Young's modulus 18% low and 21% (29 cases); index 1% high and 3% (34 cases); dielectric constant κ 3% low and 37% (76 cases); Tauc gap 13% low and 23% (31 cases, and 1 with no value). Over amorphous materials of all sorts, they were 1% high and 2% for 50 bond lengths, and 1% high and 13% for 53 coordination numbers. No formation energy or thermal conductivity was compared.", "properties": {"density": {"bar": "met", "least_change_taken_as_resolved": "12%"}, "Young's modulus": {"bar": "missed, with an error in a change of 21% (23% among films), against a bar of 11% and 64% for predicting no change", "least_change_taken_as_resolved": "26%"}, "refractive index": {"bar": "missed, with an error in a change of 4.1% among films, against a bar of 3.5% and 19% for predicting no change", "least_change_taken_as_resolved": "7%"}, "dielectric constant κ": {"bar": "missed, with an error in a change of 37% (45% among films), against a bar of 15% and 90% for predicting no change", "least_change_taken_as_resolved": "57%"}, "Tauc gap": {"bar": "missed, with an error in a change of 23%, against a bar of 9% and 39% for predicting no change", "least_change_taken_as_resolved": "26%"}, "mean bond length": {"bar": "missed, with an error in a change of 2.7% among films, against a bar of 2% and 22% for predicting no change", "least_change_taken_as_resolved": "4%"}, "mean coordination number": {"bar": "missed, with an error in a change of 13% (15% among films), against a bar of 10% and 69% for predicting no change", "least_change_taken_as_resolved": "17%"}}}, "known_limit": "In the comparison with measurements, five of nine films with much La or Zr had a calculated κ of 1.6 to 1.8 times the measured one, though two of LaLuO₃ had a third too little. So a rise in κ that comes from adding either may not be real.", "density_g_per_cm3": {"mean": 6.801, "standard_error": 0.103, "cells": 6}, "youngs_modulus_gpa": {"mean": 157.288, "standard_error": 4.139, "cells": 6}, "refractive_index": {"mean": 2.234, "standard_error": 0.012, "cells": 4}, "static_dielectric_constant": {"mean": 21.973, "standard_error": 0.844, "cells": 4}, "tauc_gap_ev": {"mean": 3.84, "standard_error": 0.023, "cells": 4}, "mean_coordination": {"mean": 6.037, "standard_error": 0.081, "cells": 6}, "mean_bond_length_angstrom": {"mean": 2.102, "standard_error": 0.006, "cells": 6}, "formation_energy_ev_per_atom": {"mean": -3.27, "standard_error": 0.01, "cells": 6}, "reuss_lower_bound_on_youngs_modulus_gpa": 148.435, "neighbours": {"Al": {"N": {"number": 0.5, "median_distance_angstrom": 1.901}, "O": {"number": 4.062, "median_distance_angstrom": 1.812}}, "Hf": {"N": {"number": 1.316, "median_distance_angstrom": 2.115}, "O": {"number": 4.855, "median_distance_angstrom": 2.121}}, "N": {"Al": {"number": 0.258, "median_distance_angstrom": 1.901}, "Hf": {"number": 1.613, "median_distance_angstrom": 2.115}, "Zr": {"number": 1.887, "median_distance_angstrom": 2.153}}, "O": {"Al": {"number": 0.4, "median_distance_angstrom": 1.812}, "Hf": {"number": 1.135, "median_distance_angstrom": 2.121}, "Zr": {"number": 1.778, "median_distance_angstrom": 2.148}}, "Zr": {"N": {"number": 1.073, "median_distance_angstrom": 2.153}, "O": {"number": 5.303, "median_distance_angstrom": 2.148}}}, "spectrum": {"note": "Near and below the gap it includes the defect states that so fast a quench leaves.", "photon_energy_ev": [2.8, 3.3, 3.8, 4.3, 4.8, 5.3, 5.8, 6.3, 6.8], "epsilon_2": [0.0, 0.0, 0.036, 0.268, 1.137, 1.974, 3.001, 3.924, 4.789]}, "notes_on_the_results": {"remarks": ["HSE06's highest filled and lowest empty levels at Γ, which may be a defect's, lie 3.83, 3.68, 4.03, 3.97 eV apart in the cells. It puts the six levels on each side of the gap 0.92 eV further apart, on average, than r²SCAN does.", "Tauc's line is fitted to the cells' mean r²SCAN spectrum of independent electrons, raised by that much, where α is 30,000 to 200,000 cm⁻¹. α first reaches 10,000 cm⁻¹ at 4.10 eV and 100,000 cm⁻¹ at 4.80 eV.", "The cells' own indices are 2.248, 2.232, 2.201, 2.252, and those cells' mean density is 6.781 g/cm³."]}, "run_times": ["melt and quench on the learned potential PET-MAD-S 1.6 (with VASP's single points, to correct its pressure), 6 runs (98 to 103 atoms): 5,495 to 7,495 s each on 4 vCPUs (AMD EPYC, Intel Xeon).", "r²SCAN+rVV10 relaxation in VASP, 6 runs (98 to 103 atoms): 269 to 855 s each on 16 vCPUs (AMD EPYC, Intel Xeon).", "r²SCAN response to a field in VASP, 4 runs (100 to 103 atoms): 1,135 to 2,203 s each on 16 vCPUs (AMD EPYC, Intel Xeon).", "r²SCAN+rVV10 force constants in VASP, 4 runs (100 to 103 atoms): 586 to 879 s each on 16 vCPUs (AMD EPYC).", "r²SCAN+rVV10 elastic constants in VASP, 6 runs (98 to 103 atoms): 879 to 1,392 s each on 16 vCPUs (AMD EPYC, Intel Xeon).", "HSE06 levels in VASP, 4 runs (100 to 103 atoms): 196 to 322 s each on 16 vCPUs (AMD EPYC, Intel Xeon).", "r²SCAN optical spectrum in VASP, 4 runs (100 to 103 atoms): 605 to 1,162 s each on 16 vCPUs (AMD EPYC)."]}